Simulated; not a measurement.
{"formula": "Mn2RhN", "space_group": "R-3m", "property": "altermagnetism and spin splitting", "method": {"name": "r²SCAN", "program": "dft", "known_error": "Its classing of a given order agreed with a second analysis for all 137 antiferromagnets in our tests, so it is as sure as the calculated order and structure."}, "notes": ["The remaining notes are on the crystal's structure and ground state.", "r²SCAN can give a metal moments that are too large, or that the real one lacks, and can choose the wrong order.", "r²SCAN's large moments on Mn made several metals' volumes over 5% too large in our tests."], "caution": "The crystal's structure or ground state is in some doubt; see the notes after the results.", "values": {"is_altermagnet": false, "largest_spin_moment_within_a_sphere_μB": 3.22}, "structure": {"cell": {"a": 2.858, "c": 19.654}, "sites": [["Mn", "6c", 0, 0, 0.2278], ["Rh", "3a", 0, 0, 0], ["N", "3b", 0, 0, 0.5]], "relaxed_in": "r²SCAN", "starting_structure": "a calculated one from the Alexandria database"}, "ground_state": {"method": "r²SCAN", "program": "dft", "energy_above_hull_meV_per_atom": 44, "magnetic_order": "antiferromagnetic"}, "notes_on_the_results": {"notes": ["In the calculated order, spins are opposed in 2/3 of the Mn–Mn pairs at 2.86 Å and in 2/3 at 2.91 Å. The real crystal's pattern can be another.", "It isn't an altermagnet, since a translation takes one spin's atoms to the other's, which makes the two spins' bands the same at every k-point. None of the orders that were searched is one.", "The remaining notes are on the crystal's structure and ground state.", "In its magnetic order, a distortion strains the crystal by up to 1.5% and shifts atoms by up to 0.03 Å, which is averaged out in the structure that is given."]}}